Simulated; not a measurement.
{"what": "Modifying a surface, as before an etch: OH replaced by Cl, on amorphous HfO₂ with 6.7 OH per nm²", "coverage": "4 exchanges in the cell, which is 3.3 per nm²", "series": "The coverage changes, through 1, 2, 4, 6 and 8 in the cell.", "method": "Plane-wave PAW DFT in our DFT code, with a smooth cutoff centred on 570 eV, a Γ-centred 2×2 mesh, a dipole correction, and Gaussian smearing of 0.02 eV, extrapolated to zero. Slabs and gases were relaxed in r²SCAN+rVV10. RPBE, rev-vdW-DF2 and HSE06 are single points on the r²SCAN+rVV10 structures and lattice, and of those only rev-vdW-DF2 has dispersion. The cell keeps the untreated lattice, so a modified layer can be strained. Energies have no zero-point, thermal or spin–orbit terms, and none is a barrier. Each slab's energy had a search for lower electronic states, spin-polarised ones included (a lighter one in HSE06). Each gas is the lowest of a few shapes, in each functional's own lowest spin, which needn't be the measured ground state.", "starting_surface": "Hf₂₈H₁₄O₆₃, over 119.5 Å². The slab was cut from a glass that the learned potential PET-MAD-S 1.6 quenched from the melt, and that r²SCAN+rVV10 relaxed to zero stress. Its lower part is held, and carries three split water molecules. That potential placed the water, and annealed the slab, and r²SCAN+rVV10 then chose among several forms. This is one patch of 1.2 nm² of one glass, whose sites differ from each other and from other patches'.", "search": "Basin hopping with short anneals, on the learned potentials PET-MAD-XS and PET-MAD-S (1.6), which have no spin, tried 5,246 structures, with the added atoms on the surface, in its bonds and beneath it. From the lowest, 200 more were tried on another learned potential. The lowest structures with other added elements were also tried here, first on a learned potential. The surface's own atoms could move, but none was added or lost beyond the exchange, which fixes only the net composition. A structure didn't count if a molecule had come off (but for a hydride that hydrogen bonds hold), if two like added atoms had bonded, if one lay among the held atoms, or if it stood over 6 Å above the starting top. DFT calculated 18 of them and relaxed 15, with PET-MAD-S choosing the optimiser's steps. The lowest in this cell needn't be the real surface's form, nor one that it can reach.", "known_errors": "This surface's values haven't been checked against measurements. On elemental metals, r²SCAN+rVV10 overbound 14 measured adatoms by a mean 12% of their bonds (0.41 eV), and RPBE erred by 5%. Against nine measured enthalpies of reactions among main-group gases, the bare electronic energies were off by a mean 2% (0.16 eV) in r²SCAN+rVV10, 8% in RPBE, 5% in rev-vdW-DF2 and 2% in HSE06. Against four of tungsten's fluorides, which also lack spin–orbit coupling, r²SCAN+rVV10 overbound by a mean 7% (0.9 eV). Removal energies haven't been checked against measurements, and aren't etch rates. They can jump by several eV between coverages, with how well the hole heals. Of about 1,600 whose remaining atoms another calculation also reached, a fifth were over 10% lower with the rest in its lowest known form. RPBE's removal energies can be far below the others'. In one test each on Si, TiN and HfO₂, relaxing the slabs in RPBE at its own volume raised them by 1, 5 and 19% (up to 0.65 eV), which closed under a fifth of that difference. A second search, twice as hard and from another seed, ended over 0.05 eV a cell above or below the first in 3 of 78 plain overlayers, and in 33 of 76 rebuilt layers. Those 33 differed by a median 3% of the mean reaction energy (0.04 eV), and four by over 10%. On the same structures and one k-point, VASP differed from our DFT code by a mean 0.7% in both 173 reaction energies (0.01 eV) and 100 removal energies (0.03 eV). Lower structures can still have been missed. A rebuilt layer's shift of levels depends on the structure that its search ended in, which all the methods share. In 76 such layers a second search moved it by a mean 22% (0.24 eV) in r²SCAN+rVV10, and by up to 2 eV, with a change of sign. It moved 78 plain overlayers' shifts by a mean 4%, and seven of those by 0.05 to 0.5 eV.", "lowest_structure_in_r²SCAN+rVV10": "Back bonds broken in the cell, besides those of the atoms that were exchanged: 1. Added atoms that lie beneath a neighbour: 0. New bonds among the surface's own atoms: 2 Hf–O.", "reaction_energies_eV (negative is downhill)": [{"reaction": "OH(surface) + HCl(g) → Cl(surface) + H₂O(g)", "mean_from_the_starting_surface": {"r²SCAN+rVV10": -0.41, "RPBE": -0.36, "rev-vdW-DF2": -0.37, "HSE06": -0.39}, "methods_on_its_sign": "they agree", "mean_from_2_to_4_in_the_cell": {"r²SCAN+rVV10": -0.29, "RPBE": -0.21, "rev-vdW-DF2": -0.25, "HSE06": -0.26}}, {"reaction": "OH(surface) + 1/2 Cl₂(g) → Cl(surface) + 1/2 O₂(g) + 1/2 H₂(g)", "mean_from_the_starting_surface": {"r²SCAN+rVV10": 1.11, "RPBE": 1.1, "rev-vdW-DF2": 1.19, "HSE06": 1.25}, "methods_on_its_sign": "they agree"}], "taking_off_an_atom": {"about": "The energy to take one atom of the surface into the gas, alone or with ligands from within 5 Å. PET-MAD-S ranked up to 12 unlike atoms that have enough within that reach, mostly with only their own and the nearest others, and DFT relaxed what the easiest of those left behind. That had no further search, so each value is an upper bound on its reaction's energy in this cell. A lone atom was taken from a modified site. Bonds and moves are net changes, since a like atom can drop into the hole. Only these products were tried.", "from_this_surface": [{"leaves_as": "HfCl₄(g)", "its_unpaired_electrons_in_r²SCAN+rVV10": 0, "energy_eV": {"r²SCAN+rVV10": 7.55, "RPBE": 4.83, "rev-vdW-DF2": 6.73, "HSE06": 6.39}, "methods_on_the_sign": "they agree", "bonds_cut": {"Hf–O": 5, "Hf–Cl": 4}, "net_bonds_gained_by_the_rest": {"Hf–O": 3}, "its_ligands": "It had 2 of its 4 ligands, and took 2 from other atoms.", "atoms_tried": 1, "largest_move_of_the_rest_Å": 1.43, "with_the_rest_in_its_lowest_known_form": {"about": "Another calculation reached a lower structure of the remaining atoms, by taking HfF₄ off the surface with OH replaced by F (4 in the cell). Getting there from this one may take several hops, which weren't calculated.", "energy_eV": {"r²SCAN+rVV10": 5.56, "RPBE": 2.61, "rev-vdW-DF2": 4.76, "HSE06": 4.27}}}]}, "the_modified_layer": {"about": "All in r²SCAN+rVV10, as means over each group. For the surface's own atoms, two numbers are the values before and after the modification. Bonds are judged by distance. A back bond joins two of the starting surface's atoms, other than H and terminal groups, and counts as broken once it's 25% longer or another atom has gone into it. ICOHP (more negative for a stronger covalent bond, and not a bond energy) and the bond order ICOBI come from our DFT code's own, still provisional projection, and compare only between bonds of the same elements. Bader's charges are left out where their basins are in doubt. Löwdin's depend on the projection, and show only trends.", "added_atoms": [{"atoms": "2 Cl, bonded to 1 Hf", "height_over_those_Å": 2.08, "Bader_charge_e": -0.72, "Löwdin_charge_e": -0.44, "Cl–Hf": {"length_Å": 2.512, "range_Å": [2.41, 2.62], "ICOHP_eV": -4.23, "ICOBI": 0.68}}, {"atoms": "2 Cl, bonded to 2 Hf", "height_over_those_Å": 1.82, "Bader_charge_e": -0.71, "Löwdin_charge_e": -0.36, "Cl–Hf": {"length_Å": 2.675, "range_Å": [2.46, 2.9], "ICOHP_eV": -3.01, "ICOBI": 0.45}}], "lowest_and_highest_added_atom_over_the_starting_top_Å": [-2.06, 0.34], "mean_distance_to_the_nearest_like_added_atom_Å": {"Cl": 4.11}, "the_surface's_atoms": [{"atoms": "4 Hf, bonded to 1 Cl of the added atoms", "rise_Å": 0.02, "Bader_charge_e": [2.71, 2.68], "change_of_Löwdin_charge_e": -0.08, "back_bonds_an_atom": {"before": 6.5, "kept": 5.8, "broken": 0.2, "lost_in_the_exchange": 0.5}, "kept_back_bonds": {"to": "O", "length_Å": [2.148, 2.164], "ICOHP_eV": [-4.4, -4.4], "ICOBI": [0.542, 0.544]}}, {"atoms": "1 Hf, bonded to 2 Cl of the added atoms", "rise_Å": -0.12, "Bader_charge_e": [2.74, 2.67], "change_of_Löwdin_charge_e": -0.09, "back_bonds_an_atom": {"before": 6.0, "kept": 4.0, "lost_in_the_exchange": 2.0, "new": {"O": 1.0}}, "kept_back_bonds": {"to": "O", "length_Å": [2.033, 2.043], "ICOHP_eV": [-5.79, -5.56], "ICOBI": [0.704, 0.695]}}], "broken_back_bonds_in_the_cell": 1}, "levels_eV": {"about": "The edges are the highest filled and lowest empty levels on the mesh, from the vacuum over the top face. The whole slab's are often states of its untreated back. They are a thin slab's, which may be surface states, and aren't the bulk's ionisation energy or electron affinity.", "edges": {"r²SCAN+rVV10": {"before": {"whole_slab": [-5.67, -1.39]}, "after": {"whole_slab": [-7.1, -2.88]}}, "HSE06": {"before": {"whole_slab": [-6.37, -1.06]}, "after": {"whole_slab": [-7.75, -2.47]}}}, "rise_of_the_vacuum_level_over_the_held_atoms'_potential": {"r²SCAN+rVV10": 1.42, "RPBE": 1.41, "rev-vdW-DF2": 1.37, "HSE06": 1.42}}, "other_structures": {"others_that_r²SCAN+rVV10_relaxed_to_within_0.01_to_0.2_eV_a_cell": 3, "some_with_other_sites_or_bonds (which needn't be the next lowest)": [{"r²SCAN+rVV10_energy_above_this_one_eV_a_cell": 0.24, "added_atoms": "3 Cl bonded to 2 Hf; 1 Cl bonded to 1 Hf. Broken bonds of the surface's own: 1. New ones: 1."}, {"r²SCAN+rVV10_energy_above_this_one_eV_a_cell": 0.35, "added_atoms": "2 Cl bonded to 1 Hf; 2 Cl bonded to 2 Hf. Broken bonds of the surface's own: 0."}]}, "structure": {"about": "Relaxed in r²SCAN+rVV10, in Cartesian Å, and without its 64 deepest atoms.", "cell": [[11.045, 0.0, 0.0], [-0.301, 10.819, 0.0], [0.0, 0.0, 32.0]], "added": ["Cl 4.19 5.18 15.34", "Cl 6.70 0.07 13.31", "Cl 2.98 10.73 13.19", "Cl 0.06 2.49 12.94"], "others": ["H 2.91 7.23 14.03", "H 2.70 2.97 13.78", "O 3.03 6.84 13.15", "O 5.65 3.42 12.96", "O 3.15 3.18 12.95", "Hf 4.46 5.16 12.95", "H 0.90 8.92 12.88", "H 6.60 3.50 12.87", "O 6.08 6.18 12.53", "O 0.94 8.62 11.97", "Hf 4.75 1.74 11.96", "O 0.93 5.06 11.74", "O 9.48 6.80 11.63", "Hf 2.06 6.73 11.34", "O 9.57 10.47 11.32", "Hf 7.46 6.54 11.22", "O 3.47 5.33 11.19", "Hf 1.85 3.23 11.17", "Hf 7.89 0.21 11.16", "O 6.49 1.88 11.00", "O 1.68 1.16 10.89", "O 7.87 8.65 10.88", "O 8.31 4.69 10.82", "Hf 10.05 8.55 10.68", "Hf 2.31 10.15 10.64", "Hf 10.31 5.12 10.62", "O 3.83 2.80 10.62", "O 4.48 0.18 10.61", "O 8.84 1.75 10.28", "O 2.98 8.15 10.23", "O -0.05 3.15 10.09", "Hf 10.78 1.06 10.01", "O 0.39 6.92 9.97"]}, "run_times": ["r²SCAN+rVV10 relaxation of the starting surface in our DFT code, with other functionals' single points (105 atoms): 673 s on 16 vCPUs (AMD EPYC).", "r²SCAN+rVV10 relaxations of a gas in our DFT code, with other functionals' single points, 6 runs (2 to 5 atoms): 29 to 800 s each on 8 vCPUs (AMD EPYC).", "relaxations with the treatment undone, on the learned potential PET-MAD-S (1.6): 423 s on 16 vCPUs (AMD EPYC).", "HSE06 single points in our DFT code, from r²SCAN+rVV10's states (105 atoms): 58 s on one H200.", "basin hopping on the learned potentials PET-MAD-XS and PET-MAD-S (1.6), 2 runs (101 atoms): 1,128 to 1,238 s each on 16 vCPUs (AMD EPYC, Intel Xeon).", "random changes to structures, with no calculation: 7 s on 4 vCPUs (AMD EPYC).", "relaxations with a learned potential, and not DFT, 2 runs (101 atoms): 3 to 27 s each on one shared H100.", "r²SCAN+rVV10 relaxations of a coverage's candidates in our DFT code, with other functionals' single points (101 atoms): 5,085 s on 16 vCPUs (AMD EPYC).", "r²SCAN+rVV10 relaxations of the surfaces that products leave behind, in our DFT code, with other functionals' single points (96 atoms): 1,301 s on 16 vCPUs (Intel Xeon).", "HSE06 single points in our DFT code, from r²SCAN+rVV10's states (101 atoms): 97 s on one H100."]}